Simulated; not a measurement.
{"material": "Au₂Ga on InAs(001)", "family": "metallic compounds on III–V and II–VI semiconductors", "design": {"semiconductor": "InAs", "face": "(001)", "contact": "Au2Ga"}, "name": "Au₂Ga on InAs(001)", "semiconductor": "InAs", "semiconductor_face": "(001)", "contact": "Au2Ga", "contact_structure": "relaxed from COD 1510410", "contact_space_group": "Cmc2_1", "spin": "none, so any magnetic order is left out", "terminating_element": null, "segregated_element": null, "method": "Periodic cells of alternating semiconductor and contact, each with two interfaces and its own orientation of the contact, which takes the strain. The learned potential PET-MAD chose each cell's endings and arrangement. Our DFT code then relaxed all but the semiconductor's middle in r²SCAN (PAW, 480 eV). A barrier joins r²SCAN's Fermi level to the bulk's HSE06 band edges through the electrostatic potential in that middle, with spin–orbit coupling in the valence edge. It and the interface energy are means of the cell's two interfaces. The interface energy is against the bulk semiconductor and the strained contact, whose strain energy is the learned potential's, at the chemical potentials given, which are in the middle of any range that is left free, and against the pure element for any added atoms. That with no reservoir has each cell at the potentials that favour it least, of those that the two crystals allow. A relaxation has settled once its forces are under 0.12 eV/Å and the next step promises under 0.03 eV, or once they are under 0.35 eV/Å and two steps have gained under 0.03 eV.", "check_against_measurements": {"summary": "This method failed its comparison with measurements on such contacts. Against 47 published barriers of cleanly laid contacts on III–V crystals, nearly all pure metals and two on an antimony-covered face, it was 0.30 eV off (root mean square), and 0.19 eV too low on average. The difference between two contacts on one crystal was 0.22 eV off, which is worse than the 0.17 eV of predicting none, though the difference between two semiconductors under one metal did beat that. These compounds, the ordered alloys and interface energies are unchecked. So these values are this method's, and aren't known to be a real contact's.", "properties": {}}, "notes": ["with one cell, the barrier is that of the arrangement found, and another search could give a different one", "arsenic's chemical potential is against its layers as r²SCAN relaxed them, which lie much further apart than in grey arsenic", "every interface is clean and at 0 K; the search lets the outer 3 to 4 Å of each crystal mix, which for a reactive metal can take up most or all of the contact, as that may be only 11 Å thick", "the search is short and can miss the lowest arrangement, and the barriers have no image lowering or band bending", "the k-mesh is shifted to leave out the zone's centre, so states at a band's very edge aren't sampled; a negative barrier means that the Fermi level lies in the band, and its size is rough", "VASP supplied the band edges' small steps from the k-mesh to the true extrema, and the spin–orbit shift"], "caution": "Some of these results are doubtful; see the notes after them.", "electron_barrier_eV": -0.26, "hole_barrier_eV": 0.51, "hse06_band_gap_eV": 0.25, "interface_energy_J_per_m2": 0.46, "interface_energy_with_no_reservoir_J_per_m2": 0.66, "values_are": "means over the cells", "cells_without_a_result": 0, "barrier_standard_error_eV": 0.14, "barrier_standard_error_is": "from the 0.14 eV by which such a contact's cells usually scatter", "chemical_potentials_against_the_elements_eV": {"In": -0.39, "As": -0.39, "Au": -0.1, "Ga": -0.21}, "cells": [{"contact_face": "(010)", "contact_strains_percent": [1.4, -0.6], "area_angstrom2": 93.3, "formula": "As35Au72Ga36In41", "electron_barrier_eV": -0.26, "hole_barrier_eV": 0.51, "interface_energy_J_per_m2": 0.46, "rough_electron_barriers_at_the_semiconductors_upper_and_lower_faces_from_the_field_in_its_middle_eV": [-0.18, -0.33], "k_mesh": [4, 4, 1], "largest_force_eV_per_angstrom": 0.05, "relaxation_settled": true, "thickest_mixed_layer_angstrom": 0.9, "contact_atoms": 108, "contact_atoms_over_3.6_angstrom_from_the_semiconductors": 81, "structure_from_the_learned_potential": {"lattice_angstrom": [[4.319, 8.638, 0.0], [-8.638, 4.319, 0.0], [1.016, 0.228, 44.076]], "species": ["Ga", "Ga", "Ga", "Ga", "Au", "Au", "Au", "Au", "Au", "Au", "Au", "Au", "Ga", "Au", "Au", "Ga", "In", "Ga", "Au", "Ga", "Au", "Au", "Au", "Au", "Au", "In", "In", "In", "In", "In", "As", "As", "As", "As", "As", "In", "In", "In", "In", "In", "As", "As", "As", "As", "As", "In", "In", "In", "In", "In", "As", "As", "As", "As", "As", "In", "In", "In", "In", "In", "As", "As", "As", "As", "As", "In", "In", "In", "In", "In", "As", "As", "As", "As", "As", "In", "In", "In", "In", "In", "As", "As", "As", "As", "As", "In", "In", "In", "In", "In", "As", "As", "As", "As", "As", "In", "In", "In", "In", "In", "Au", "Au", "Au", "Au", "Au", "Au", "Au", "Ga", "Ga", "Au", "Ga", "Au", "Au", "Ga", "Ga", "Au", "Au", "Ga", "Ga", "Ga", "Au", "Au", "Au", "Au", "Au", "Au", "Au", "Au", "Au", "Au", "Au", "Au", "Ga", "Ga", "Ga", "Ga", "Ga", "Ga", "Ga", "Ga", "Au", "Au", "Au", "Au", "Au", "Au", "Au", "Au", "Au", "Au", "Au", "Au", "Ga", "Ga", "Ga", "Ga", "Au", "Au", "Au", "Au", "Au", "Au", "Au", "Au", "Ga", "Ga", "Ga", "Ga", "Au", "Au", "Au", "Au", "Au", "Au", "Au", "Au", "Au", "Au", "Au", "Au", "Ga", "Ga", "Ga", "Ga"], "cartesian_positions_angstrom": [[-3.102, 3.089, -16.752], [-5.303, 9.603, -16.629], [0.181, 4.214, -16.647], [-2.159, 10.705, -16.595], [2.505, 7.772, -16.162], [-4.096, 5.472, -16.081], [-0.342, 6.702, -16.121], [-6.965, 4.474, -15.972], [-0.734, 1.876, -16.004], [0.021, 9.571, -15.935], [-3.135, 8.394, -15.692], [-6.382, 7.312, -15.64], [-2.204, 6.182, -14.403], [2.123, 5.538, -14.347], [-2.234, 3.651, -14.34], [-5.474, 4.629, -13.889], [-4.275, 12.23, -13.923], [-1.455, 9.032, -13.752], [1.823, 9.146, -13.801], [0.061, 4.41, -13.38], [-4.513, 6.92, -13.336], [-4.45, 2.468, -13.138], [0.039, 1.924, -13.19], [-3.96, 9.666, -13.112], [-0.009, 6.995, -13.117], [2.333, 6.397, -11.6], [-2.345, 6.622, -11.507], [-6.512, 6.51, -11.513], [-2.198, 2.144, -11.497], [-2.185, 10.828, -11.365], [-2.174, 4.368, -10.034], [2.21, 8.574, -9.993], [2.167, 4.321, -9.939], [-6.501, 4.376, -9.917], [-2.167, 8.658, -9.838], [-0.025, 4.338, -8.436], [-4.306, 4.296, -8.42], [0.058, 8.595, -8.4], [4.304, 8.656, -8.372], [-4.346, 8.629, -8.343], [0.013, 10.776, -6.9], [-4.32, 6.444, -6.878], [-4.32, 10.808, -6.868], [-0.007, 2.19, -6.89], [0.003, 6.457, -6.873], [2.16, 6.478, -5.344], [-2.16, 2.16, -5.344], [-2.16, 6.478, -5.344], [-2.16, 10.797, -5.344], [-6.478, 6.478, -5.344], [2.16, 8.638, -3.818], [-2.16, 4.319, -3.818], [-2.16, 8.638, -3.818], [-6.478, 4.319, -3.818], [2.16, 4.319, -3.818], [-4.319, 8.638, -2.29], [0.0, 0.0, -2.29], [0.0, 4.319, -2.29], [0.0, 8.638, -2.29], [-4.319, 4.319, -2.29], [-4.319, 10.797, -0.764], [0.0, 2.16, -0.764], [0.0, 6.478, -0.764], [-4.319, 2.16, -0.764], [-4.319, 6.478, -0.764], [-2.16, 6.478, 0.764], [-2.16, 10.797, 0.764], [-6.478, 6.478, 0.764], [2.16, 6.478, 0.764], [-2.16, 2.16, 0.764], [-2.16, 8.638, 2.29], [-6.478, 4.319, 2.29], [2.16, 4.319, 2.29], [2.16, 8.638, 2.29], [-2.16, 4.319, 2.29], [0.0, 4.319, 3.818], [0.0, 8.638, 3.818], [-4.319, 4.319, 3.818], [-4.319, 8.638, 3.818], [4.319, 8.638, 3.818], [0.0, 6.478, 5.344], [-4.319, 2.16, 5.344], [-4.319, 6.478, 5.344], [-4.319, 10.797, 5.344], [0.0, 2.16, 5.344], [-6.472, 6.486, 6.876], [2.158, 6.472, 6.866], [-2.159, 2.156, 6.842], [-2.168, 6.469, 6.854], [-2.161, 10.812, 6.854], [-2.13, 4.298, 8.387], [-2.211, 8.635, 8.382], [-6.474, 4.323, 8.415], [2.227, 8.646, 8.407], [-6.443, 8.652, 8.452], [0.011, 8.742, 9.798], [0.028, 4.263, 9.964], [-4.286, 4.273, 9.947], [-8.603, 4.338, 10.013], [-4.308, 8.948, 10.044], [-2.832, 6.644, 11.106], [-5.566, 6.523, 11.179], [-0.063, 6.546, 11.573], [-0.327, 10.734, 11.563], [0.38, 2.154, 11.744], [-4.308, 10.988, 11.877], [-1.782, 4.23, 12.184], [2.022, 7.65, 12.49], [-1.43, 8.572, 12.451], [-2.013, 1.523, 12.884], [-7.341, 4.349, 12.999], [-4.065, 8.419, 13.086], [-4.728, 4.451, 13.006], [-6.623, 7.938, 13.198], [-2.768, 5.912, 13.934], [-2.085, 10.696, 13.921], [1.04, 5.786, 14.152], [-0.578, 3.693, 14.358], [-4.828, 10.499, 14.44], [-3.842, 2.49, 14.46], [1.168, 8.63, 14.922], [-5.184, 6.562, 14.937], [-1.734, 7.976, 14.992], [0.444, 1.416, 14.955], [-3.261, 11.875, 16.228], [2.314, 6.558, 16.544], [-4.143, 4.324, 16.359], [-1.15, 5.441, 16.225], [-4.123, 8.982, 16.53], [1.483, 3.747, 16.509], [-0.844, 10.198, 16.586], [-1.902, 2.565, 16.402], [-3.279, 6.656, 17.183], [-6.428, 5.525, 17.044], [0.019, 7.712, 17.152], [3.295, 8.887, 17.031], [-2.735, 10.422, 18.442], [-5.941, 9.357, 18.637], [-3.754, 2.855, 18.55], [-0.484, 3.974, 18.361], [-1.327, 6.322, 19.022], [-4.602, 5.243, 19.116], [1.904, 7.486, 19.194], [-7.728, 4.207, 19.001], [-3.706, 8.119, 19.308], [-6.974, 7.019, 19.228], [-0.531, 9.199, 19.268], [-1.494, 1.69, 19.174], [-4.41, 10.6, 20.667], [0.792, 5.118, 20.689], [-5.584, 2.992, 20.762], [-2.325, 4.074, 20.677], [-3.158, 6.454, 21.252], [-6.362, 5.423, 21.24], [0.095, 7.558, 21.255], [3.353, 8.66, 21.182], [-2.158, 8.968, 21.67], [-5.459, 7.964, 21.636], [1.07, 10.066, 21.6], [-0.034, 2.472, 21.635], [2.163, 6.814, 22.857], [-1.095, 5.748, 22.902], [-3.263, 12.244, 22.878], [-4.337, 4.656, 22.937], [-4.188, 9.708, 23.276], [1.191, 4.323, 23.278], [-1.0, 10.763, 23.322], [-2.073, 3.243, 23.287], [-3.421, 7.305, 23.816], [-6.637, 6.254, 23.835], [-0.223, 8.356, 23.886], [-1.296, 0.822, 23.801], [-4.732, 11.307, 25.25], [0.7, 5.938, 25.27], [-5.901, 3.781, 25.298], [-2.578, 4.931, 25.284], [-5.551, 8.488, 25.503], [-0.217, 3.129, 25.399], [-2.402, 9.476, 25.588], [-3.54, 2.076, 25.404], [-4.853, 6.106, 26.038], [-8.072, 5.014, 25.936], [-1.474, 7.136, 26.193], [1.698, 8.348, 25.906]]}, "structure_relaxed_in_r2scan": {"lattice_angstrom": [[4.319, 8.638, 0.0], [-8.638, 4.319, 0.0], [1.022, 0.264, 44.041]], "species": ["Ga", "Ga", "Ga", "Ga", "Au", "Au", "Au", "Au", "Au", "Au", "Au", "Au", "Ga", "Au", "Au", "Ga", "In", "Ga", "Au", "Ga", "Au", "Au", "Au", "Au", "Au", "In", "In", "In", "In", "In", "As", "As", "As", "As", "As", "In", "In", "In", "In", "In", "As", "As", "As", "As", "As", "In", "In", "In", "In", "In", "As", "As", "As", "As", "As", "In", "In", "In", "In", "In", "As", "As", "As", "As", "As", "In", "In", "In", "In", "In", "As", "As", "As", "As", "As", "In", "In", "In", "In", "In", "As", "As", "As", "As", "As", "In", "In", "In", "In", "In", "As", "As", "As", "As", "As", "In", "In", "In", "In", "In", "Au", "Au", "Au", "Au", "Au", "Au", "Au", "Ga", "Ga", "Au", "Ga", "Au", "Au", "Ga", "Ga", "Au", "Au", "Ga", "Ga", "Ga", "Au", "Au", "Au", "Au", "Au", "Au", "Au", "Au", "Au", "Au", "Au", "Au", "Ga", "Ga", "Ga", "Ga", "Ga", "Ga", "Ga", "Ga", "Au", "Au", "Au", "Au", "Au", "Au", "Au", "Au", "Au", "Au", "Au", "Au", "Ga", "Ga", "Ga", "Ga", "Au", "Au", "Au", "Au", "Au", "Au", "Au", "Au", "Ga", "Ga", "Ga", "Ga", "Au", "Au", "Au", "Au", "Au", "Au", "Au", "Au", "Au", "Au", "Au", "Au", "Ga", "Ga", "Ga", "Ga"], "cartesian_positions_angstrom": [[-3.136, 3.059, -16.737], [-5.33, 9.575, -16.634], [0.155, 4.163, -16.686], [-2.189, 10.714, -16.574], [2.495, 7.734, -16.146], [-4.095, 5.506, -16.069], [-0.309, 6.653, -16.105], [-6.977, 4.492, -15.964], [-0.785, 1.86, -15.986], [-0.012, 9.529, -15.977], [-3.149, 8.415, -15.68], [-6.404, 7.303, -15.659], [-2.182, 6.211, -14.38], [2.107, 5.514, -14.34], [-2.256, 3.705, -14.363], [-5.469, 4.635, -13.887], [-4.323, 12.263, -13.961], [-1.447, 9.08, -13.771], [1.798, 9.21, -13.837], [0.038, 4.425, -13.409], [-4.53, 6.975, -13.368], [-4.422, 2.503, -13.091], [0.023, 1.941, -13.189], [-3.997, 9.72, -13.092], [0.016, 7.052, -13.13], [2.329, 6.387, -11.606], [-2.34, 6.626, -11.531], [-6.511, 6.502, -11.535], [-2.177, 2.111, -11.482], [-2.202, 10.839, -11.365], [-2.159, 4.363, -10.034], [2.216, 8.551, -9.968], [2.164, 4.31, -9.933], [-6.488, 4.381, -9.903], [-2.161, 8.656, -9.839], [-0.022, 4.333, -8.442], [-4.284, 4.292, -8.428], [0.066, 8.587, -8.4], [4.312, 8.645, -8.367], [-4.345, 8.625, -8.358], [0.014, 10.774, -6.891], [-4.318, 6.444, -6.873], [-4.32, 10.797, -6.856], [-0.007, 2.185, -6.877], [0.0, 6.452, -6.862], [2.16, 6.478, -5.344], [-2.16, 2.16, -5.344], [-2.16, 6.478, -5.344], [-2.16, 10.797, -5.344], [-6.478, 6.478, -5.344], [2.16, 8.638, -3.818], [-2.16, 4.319, -3.818], [-2.16, 8.638, -3.818], [-6.478, 4.319, -3.818], [2.16, 4.319, -3.818], [-4.319, 8.638, -2.29], [0.0, 0.0, -2.29], [0.0, 4.319, -2.29], [0.0, 8.638, -2.29], [-4.319, 4.319, -2.29], [-4.319, 10.797, -0.764], [0.0, 2.16, -0.764], [0.0, 6.478, -0.764], [-4.319, 2.16, -0.764], [-4.319, 6.478, -0.764], [-2.16, 6.478, 0.764], [-2.16, 10.797, 0.764], [-6.478, 6.478, 0.764], [2.16, 6.478, 0.764], [-2.16, 2.16, 0.764], [-2.16, 8.638, 2.29], [-6.478, 4.319, 2.29], [2.16, 4.319, 2.29], [2.16, 8.638, 2.29], [-2.16, 4.319, 2.29], [0.0, 4.319, 3.818], [0.0, 8.638, 3.818], [-4.319, 4.319, 3.818], [-4.319, 8.638, 3.818], [4.319, 8.638, 3.818], [0.0, 6.478, 5.344], [-4.319, 2.16, 5.344], [-4.319, 6.478, 5.344], [-4.319, 10.797, 5.344], [0.0, 2.16, 5.344], [-6.472, 6.493, 6.892], [2.161, 6.473, 6.885], [-2.16, 2.152, 6.853], [-2.165, 6.47, 6.867], [-2.159, 10.813, 6.853], [-2.151, 4.297, 8.37], [-2.188, 8.65, 8.358], [-6.447, 4.317, 8.389], [2.242, 8.65, 8.417], [-6.423, 8.658, 8.45], [0.022, 8.756, 9.809], [0.014, 4.285, 9.937], [-4.283, 4.275, 9.981], [-8.56, 4.313, 10.0], [-4.266, 8.886, 10.058], [-2.845, 6.604, 11.132], [-5.558, 6.516, 11.208], [-0.062, 6.536, 11.568], [-0.299, 10.737, 11.586], [0.391, 2.166, 11.726], [-4.306, 10.973, 11.866], [-1.713, 4.22, 12.221], [2.023, 7.614, 12.547], [-1.417, 8.57, 12.431], [-1.993, 1.511, 12.913], [-7.303, 4.358, 12.96], [-4.04, 8.429, 13.116], [-4.677, 4.45, 13.066], [-6.595, 7.93, 13.208], [-2.734, 5.855, 14.013], [-2.05, 10.711, 13.933], [1.01, 5.754, 14.158], [-0.555, 3.642, 14.438], [-4.773, 10.53, 14.467], [-3.812, 2.481, 14.521], [1.132, 8.601, 14.906], [-5.168, 6.608, 14.972], [-1.727, 7.984, 14.969], [0.435, 1.355, 14.948], [-3.226, 11.88, 16.273], [2.279, 6.536, 16.533], [-4.233, 4.326, 16.431], [-1.124, 5.438, 16.294], [-4.128, 8.999, 16.527], [1.438, 3.747, 16.515], [-0.87, 10.196, 16.596], [-1.951, 2.606, 16.45], [-3.274, 6.671, 17.176], [-6.468, 5.542, 17.083], [-0.003, 7.713, 17.172], [3.262, 8.89, 16.988], [-2.748, 10.442, 18.474], [-5.97, 9.364, 18.661], [-3.796, 2.873, 18.601], [-0.484, 3.976, 18.414], [-1.374, 6.348, 19.08], [-4.546, 5.318, 19.177], [1.893, 7.51, 19.168], [-7.828, 4.218, 19.038], [-3.717, 8.156, 19.321], [-6.969, 7.0, 19.23], [-0.546, 9.192, 19.266], [-1.532, 1.688, 19.17], [-4.473, 10.576, 20.674], [0.764, 5.094, 20.688], [-5.624, 2.986, 20.7], [-2.271, 4.078, 20.714], [-3.168, 6.452, 21.288], [-6.344, 5.387, 21.271], [0.137, 7.556, 21.265], [3.283, 8.629, 21.202], [-2.127, 8.938, 21.667], [-5.476, 7.91, 21.643], [1.041, 10.078, 21.608], [0.004, 2.4, 21.619], [2.13, 6.794, 22.894], [-1.098, 5.78, 22.906], [-3.272, 12.212, 22.855], [-4.328, 4.636, 22.942], [-4.196, 9.707, 23.232], [1.146, 4.289, 23.256], [-1.011, 10.78, 23.285], [-2.035, 3.254, 23.254], [-3.437, 7.317, 23.82], [-6.65, 6.221, 23.86], [-0.251, 8.366, 23.919], [-1.285, 0.807, 23.779], [-4.734, 11.322, 25.243], [0.656, 5.933, 25.266], [-5.898, 3.786, 25.298], [-2.571, 4.958, 25.28], [-5.582, 8.523, 25.441], [-0.26, 3.117, 25.356], [-2.41, 9.524, 25.535], [-3.523, 2.122, 25.331], [-4.855, 6.131, 26.0], [-8.079, 5.019, 25.941], [-1.475, 7.18, 26.203], [1.689, 8.358, 25.863]]}}], "notes_on_the_results": {"notes": ["at electron barriers under 0.11 eV the Fermi level is inside r²SCAN's own conduction band, whose electrons may hold the barrier up", "the search could add or remove atoms at the chemical potentials given, as if from a reservoir, and the interface energy includes what that gained; had the two crystals been their only source, with pure elements left over, the same cells would give 0.66 J/m², or less if those elements reacted in turn", "the learned potential has this contact's own cell up to 4% from r²SCAN's, so its choice of cells, and the strain energy that the interface energy rests on, are less sure"]}, "run_times": ["structure search with the learned potential PET-MAD (184 atoms): 1,130 s on 16 vCPUs (AMD EPYC).", "r²SCAN relaxation in our DFT code (184 atoms): 166 s on 60 vCPUs (Intel Xeon).", "r²SCAN single point in our DFT code (184 atoms): 1,328 s on 60 vCPUs (Intel Xeon)."]}